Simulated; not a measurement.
{"formula": "Fe5Si", "space_group": "C2/m", "property": "plasma frequency and Fermi velocity", "method": {"name": "r²SCAN", "program": "The DFT code and BoltzTraP2 26.3.1", "known_error": "In our tests on 28 metals, its plasma frequencies missed the measured ones by 13% in the median and were mostly too high, most of all in the magnets Fe and FeSn, at 1.7 and 2.6 times the measured."}, "notes": ["BoltzTraP2 interpolated the bands from 853 irreducible k-points. The sums over the Fermi surface are at 300 K, without spin–orbit coupling. The plasma frequency is Drude's, unscreened. All electrons are taken to have one mean free path λ, which isn't calculated. Correlations that make electrons heavier are left out.", "These are the figures of the magnetic order that is given, and can change much with that order.", "The remaining notes are on the crystal's structure and ground state.", "r²SCAN puts the magnetic metals Cr, Fe and Co too low in energy beside many of their compounds, so one that has been made can seem unstable, most of all where that element is among its competing phases.", "r²SCAN can give a metal moments that are too large, or that the real one lacks, and can choose the wrong order."], "caution": "The crystal's structure or ground state is in some doubt; see the notes after the results.", "structure": {"cell": {"a": 8.643, "b": 2.947, "c": 5.729, "beta": 108.48}, "sites": [["Fe", "2a", 0, 0, 0], ["Fe", "4i", 0.3354, 0, 0.1687], ["Fe", "4i", 0.3284, 0, 0.6662], ["Si", "2c", 0, 0, 0.5]], "relaxed_in": "r²SCAN", "starting_structure": "a calculated one from the Alexandria database"}, "values": {"plasma_frequency_eV": 4.9, "rms_fermi_velocity_1e5_m_per_s": 4.9, "resistivity_times_mean_free_path_1e-16_ohm_m2": 11.9, "lowest_plasma_frequency_eV": 4.46, "highest_plasma_frequency_eV": 5.15, "resistivity_times_mean_free_path_along_best_axis_1e-16_ohm_m2": 10.4, "resistivity_times_mean_free_path_along_worst_axis_1e-16_ohm_m2": 14.5, "spin_polarisation_of_current_percent": 72}, "ground_state": {"method": "r²SCAN", "program": "dft", "energy_above_hull_meV_per_atom": 36, "magnetic_order": "ferromagnetic"}, "notes_on_the_results": {"notes": ["The plasma frequency is 5.15 eV at 6° from [10−1], 5.07 along b and 4.46 at 18° from [101], with a root mean square of 4.90.", "The resistivity times λ is 10.4 × 10⁻¹⁶ Ω m² along b, 11.5 at 10° from [10−1] and 14.5 at 14° from [101], with a harmonic mean of 11.9.", "The mean plasma frequency is 4.55 eV for the majority spin and 1.84 eV for the minority spin, which add in squares. In these sums the two spins have 0.19 and 0.26 states per eV and atom, with root-mean-square velocities of 7.02 and 2.41 × 10⁵ m/s. With one relaxation time, the current's spin polarisation is 72%, in favour of the majority spin.", "The remaining notes are on the crystal's structure and ground state.", "Another structure of this formula, one from Alexandria in space group P-3m1, lies 35 meV per atom below the crystal."]}, "run_times": {"this_property": ["r²SCAN single point with band energies, 4 runs (6 atoms, 1,512 k-points, spin-polarised): from 19 s (bands at 426 k-points) to 23 s (bands at 320 k-points) on 16 vCPUs (AMD EPYC), summing to 84 s.", "BoltzTraP2, band interpolation and Boltzmann transport, 2 runs (6 atoms, 11 bands): 17 s (314 irreducible k-points) and 18 s (853 irreducible k-points) on 4 vCPUs (Intel Xeon).", "Together these used 25 vCPU-minutes."]}}